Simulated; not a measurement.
{"formula": "K5AgI4", "space_group": "I4/mmm", "property": "band gap", "method": {"name": "HSE06, without phonons or spin–orbit coupling, but for the values that name the coupling", "program": "dft", "known_error": "In our tests on 80 compounds of Cu or Ag, HSE06 missed the measured gap by 0.35 eV on average, and was usually too narrow."}, "notes": ["The change that spin–orbit coupling makes to the gap is from HSE06 made self-consistent with it.", "Coordinates of k are in the reciprocal axes of the conventional cell."], "structure": {"cell": {"a": 4.937, "c": 34.913}, "sites": [["K", "2a", 0, 0, 0], ["K", "4e", 0, 0, 0.2], ["K", "4e", 0, 0, 0.401], ["Ag", "2b", 0, 0, 0.5], ["I", "4e", 0, 0, 0.0998], ["I", "4e", 0, 0, 0.3004]], "relaxed_in": "r²SCAN+rVV10", "starting_structure": "a calculated one from the Alexandria database"}, "values": {"band_gap_eV": 2.07, "gap_type": "indirect", "valence_top_at": "zone-boundary point k = (0.5, 0.5, 0.5)", "conduction_bottom_at": "zone-boundary point k = (0.5, 0, 0.5)", "least_direct_gap_eV": 2.39, "least_direct_gap_at": "zone-boundary point k = (0.5, 0, 0.5)", "band_gap_with_spin_orbit_eV": 2.07, "least_direct_gap_with_spin_orbit_eV": 2.39}, "ground_state": {"method": "r²SCAN+rVV10", "program": "dft", "energy_above_hull_meV_per_atom": 65, "band_gap_eV": 1.94, "band_gap_with_spin_orbit_eV": 1.94, "magnetic_order": "none"}, "run_times": {"this_property": ["HSE06 single point with band energies, 2 runs (10 atoms, 25 k-points): 15 s (bands at 2 k-points) and 30 s (bands at 4 k-points) on 16 vCPUs.", "HSE06+SOC single point with band energies (10 atoms, 25 k-points, bands at 2 k-points): 43 s on 32 vCPUs (AMD EPYC).", "Together these used 35 vCPU-minutes."]}}